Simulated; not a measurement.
{"formula": "Pt3Ge", "space_group": "I4/mcm", "property": "electron–phonon coupling and superconductivity", "method": {"name": "An attempt at harmonic phonons and their coupling to the electrons by linear response in r²SCAN, without spin–orbit coupling", "program": "dft", "known_error": "In our tests, several metals that have been made had an imaginary phonon in PBEsol, and of the 48 that didn't, three had one in r²SCAN."}, "notes": ["The remaining notes are on the crystal's structure and ground state.", "A real form can lie above another if it is made at high pressure or temperature. DFT can also misrank two forms, as r²SCAN puts rutile above anatase, and hcp Co above bcc."], "caution": "The crystal's structure or ground state is in some doubt; see the notes after the results.", "values": {"electron_phonon_coupling_lambda": null, "superconducting_temperature_K": null}, "structure": {"cell": {"a": 5.531, "c": 7.988}, "sites": [["Pt", "4a", 0, 0, 0.25], ["Pt", "8h", 0.1914, 0.6914, 0], ["Ge", "4b", 0, 0.5, 0.25]], "relaxed_in": "r²SCAN", "starting_structure": "a calculated one from the Materials Project"}, "ground_state": {"method": "r²SCAN", "program": "dft", "energy_above_hull_meV_per_atom": 13, "magnetic_order": "none"}, "notes_on_the_results": {"notes": ["No value is given. In r²SCAN it has an imaginary harmonic phonon, of 5.4i meV at Γ. The crystal may distort, or be held by its atoms' own motion, or the functional may be wrong. Over the two modes of that frequency, Pt has 57% of the atoms' mean square displacement and Ge 43%. That displacement is 62% in the plane of a and b and 38% along c. Of the mean square motion between Pt and its nearest neighbours (Pt and Ge), 31% is along the bonds and the rest across them. The run stops at the first phonon past about 2.5i meV, so any that it hadn't reached may be more strongly imaginary. Spin–orbit coupling is left out, which may matter with Pt.", "The remaining notes are on the crystal's structure and ground state.", "Another structure of this formula, one built by analogy with a form of Pt₃Si, in space group C2/m, lies 11 meV per atom below the crystal.", "Spin–orbit coupling takes the ground state's density of states at the Fermi level from 0.17 to 0.20 per eV per atom."]}, "run_times": {"this_property": ["r²SCAN single point, 2 runs (8 atoms): 7 s (75 k-points) and 14 s (9×9×9 k-mesh) on 4 vCPUs (AMD EPYC).", "r²SCAN relaxation (8 atoms, 7×7×7 k-mesh, 2 steps): 13 s on 4 vCPUs (AMD EPYC).", "r²SCAN DFPT electron–phonon coupling with its ground state, Boltzmann resistivity and Eliashberg equations, stopped early after an imaginary phonon (8 atoms, 6×6×6 k-mesh, 2×2×2 q-mesh): 4.6 min on 60 vCPUs (Intel Xeon).", "Together these used 4.7 vCPU-hours."]}}